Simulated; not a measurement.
{"material": "amorphous Ni₅₀B₃₀W₂₀", "nominal_atomic_percent": {"B": 30.0, "Ni": 50.0, "W": 20.0}, "how_its_cells_were_made": "The learned potential PET-MAD-S 1.6 cooled 6 melts of about 100 atoms (starting temperature 3800 to 4200 K) at 100 to 120 K/ps, with its pressure corrected to DFT's, to 45% of their starting temperature, and then to 300 K in a few ps. VASP, in r²SCAN at one k-point, without spin, then relaxed each glass's atoms and volume at 0 K. So fast a quench leaves more disorder than a real glass has, and the composition may really crystallise or unmix.", "cell": "Number 6 of 6. One cell's values scatter about the glass's.", "atoms_in_the_cell": {"B": 30, "Ni": 50, "W": 20}, "structure": {"method": "A learned potential's quench, relaxed in r²SCAN by VASP.", "cubic_cell_side_angstrom": 10.085, "positions_angstrom": {"B": [[2.75, 8.09, 2.4], [9.04, 1.88, 0.49], [0.1, 7.94, 6.79], [0.93, 1.84, 0.29], [8.25, 0.35, 5.39], [5.3, 9.45, 6.27], [5.33, 4.87, 4.26], [6.18, 9.36, 2.99], [2.38, 3.94, 6.49], [0.77, 5.22, 1.66], [1.05, 1.34, 7.23], [9.37, 7.5, 0.03], [3.04, 5.84, 6.17], [9.74, 7.81, 3.16], [1.99, 4.69, 2.94], [2.14, 1.84, 2.06], [4.31, 2.87, 8.48], [7.78, 9.82, 3.8], [5.9, 3.95, 1.51], [5.42, 9.78, 1.43], [10.0, 2.89, 4.49], [5.93, 6.51, 4.08], [3.39, 8.51, 4.08], [2.79, 8.69, 8.2], [5.71, 1.93, 8.42], [4.07, 1.95, 4.46], [7.45, 9.55, 8.84], [6.27, 5.9, 7.6], [6.72, 6.38, 9.18], [1.26, 0.72, 3.22]], "Ni": [[7.5, 7.76, 3.29], [7.04, 5.52, 1.04], [8.25, 2.07, 6.47], [9.81, 4.18, 3.0], [1.86, 3.59, 1.14], [8.23, 1.91, 3.95], [5.08, 1.99, 6.19], [0.87, 8.13, 8.67], [5.7, 0.19, 9.66], [5.2, 5.62, 2.3], [9.28, 6.27, 4.28], [8.71, 4.13, 5.3], [0.49, 3.08, 6.44], [10.07, 1.93, 2.21], [5.31, 8.29, 4.58], [1.5, 8.97, 3.76], [0.93, 7.92, 1.13], [1.4, 4.76, 4.89], [3.94, 4.68, 7.72], [9.52, 9.69, 2.78], [5.99, 2.91, 3.93], [7.21, 8.73, 5.96], [8.56, 5.72, 9.57], [1.56, 0.35, 8.94], [9.16, 6.38, 1.8], [7.73, 3.12, 1.62], [5.55, 2.09, 1.19], [7.36, 6.27, 5.74], [7.54, 1.71, 9.24], [1.19, 6.58, 3.11], [9.59, 6.03, 6.52], [9.69, 3.77, 0.4], [3.67, 8.0, 6.44], [1.53, 0.08, 1.29], [0.21, 0.97, 4.97], [3.9, 3.89, 5.24], [2.65, 1.97, 6.19], [1.86, 2.53, 3.91], [9.41, 8.64, 5.02], [3.04, 6.79, 8.67], [4.83, 7.97, 2.26], [6.6, 0.5, 7.32], [1.51, 5.43, 7.33], [6.17, 0.54, 4.63], [9.84, 2.04, 8.64], [1.51, 7.14, 5.53], [3.77, 0.08, 5.24], [4.14, 4.06, 0.21], [5.05, 6.09, 6.03], [4.97, 6.44, 10.08]], "W": [[8.32, 7.59, 7.99], [9.31, 9.74, 0.06], [1.64, 9.47, 6.4], [2.88, 6.1, 1.25], [3.54, 8.8, 0.21], [7.01, 8.12, 0.54], [7.43, 4.94, 3.39], [3.48, 6.29, 3.98], [3.73, 0.4, 2.82], [6.42, 3.95, 6.5], [7.47, 0.65, 1.74], [2.01, 3.14, 8.66], [0.89, 5.73, 9.62], [3.88, 3.46, 2.67], [3.95, 0.49, 7.84], [5.66, 8.13, 8.16], [3.38, 1.54, 0.23], [9.26, 9.98, 7.38], [6.31, 4.08, 9.06], [8.82, 4.13, 7.87]]}}, "density": {"method": "The volume that VASP's r²SCAN gave after the learned potential's quench.", "known_error": "Against 31 measured amorphous metals it was 3% high on average, and its root-mean-square error in a change was 9%.", "g_per_cm3": 11.2}, "resistivity": {"method": "Calculated by the Kubo–Greenwood formula, in r²SCAN without spin, by our plane-wave PAW DFT code, at 500 eV on a shifted 3×3×3 mesh. The formula's delta function is broadened to a half-width of 0.1 eV at 1/e of its height. The conductivity is averaged over the axes. The structure is VASP's relaxed one, with no thermal motion, so the temperature enters only by the Fermi function. Spin–orbit coupling, localisation beyond the cell, and a real sample's impurities, voids and surfaces are left out.", "known_error": "It narrowly missed our bar on 93 measured amorphous metals with under 40% of Mn, Fe and Co. It was about 10% low on average, and the root-mean-square error of the logarithm was 26% (32% among films), against 53% for one constant. By a split made afterwards, the 71 that are based on transition metals give 21% against 28%, with 83% of clearly different pairs in the right order, where our bar is 85%. All ten that measure over 300 µΩ cm came out at 0.4 to 0.7 of that. Only one of the 93 held nitrogen, and none was a boride or phosphide of an early transition metal.", "cautions": ["Some of these results are doubtful; see the notes after them."], "at_300_k_microohm_cm": 188.0, "at_other_broadenings_microohm_cm": {"0.05 eV": 195.0, "0.2 eV": 176.0, "0.4 eV": 163.0}, "notes_on_the_results": {"cautions": ["In this cell, the program found no broadening at which the conductivity is level at 300 K.", "Among the checked alloys that were calculated at 100 to 200 µΩ cm, one constant did as well as this method (22%), so a small difference from another such alloy may not be real."]}}, "density_of_states": {"method": "Our sums over the same levels, in r²SCAN without spin, by our plane-wave PAW DFT code, each broadened by exp(−x²/s²) with s = 0.15 eV, and counting both spins.", "known_error": "It wasn't checked against measurements. A measured Sommerfeld coefficient is larger than the bare one, by the electrons' coupling to vibrations and spins.", "at_the_fermi_level_per_ev_and_atom": 0.55}, "run_times": ["r²SCAN ground state and Kubo–Greenwood sums in our DFT code (100 atoms): 138 s on 16 vCPUs (AMD EPYC)."]}